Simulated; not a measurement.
{"what": "One Cl atom of 25 eV hits a free sheet of graphene, along the normal, as an ion from a plasma would", "aimed_at": "a point 0.1 Å from the highest C atom", "series": "Other records change one of the energy, the projectile, the angle, the aim and the surface.", "method": "Born–Oppenheimer dynamics on r²SCAN forces from plane-wave PAW DFT in VASP, at a cutoff of 400 eV, with the PAW files C_GW_new and Cl_h, the Γ point, Gaussian smearing of 0.2 eV and no dipole correction. Our script moved the atoms by velocity Verlet, with a varying time step. The slab was relaxed in r²SCAN, to forces of 0.03 eV/Å, and starts at rest, with no thermal or zero-point motion. The Cl arrives as a neutral atom with 25 eV far from the surface, and stands for an ion that has been neutralised on its way in. It starts spin-polarised, and the total spin is free to change. Atoms over 7.9 Å to the side of the first contact have a weak friction, which takes up what would have spread sideways, unless the projectile has touched them or they're off their sites. Spin-polarised states are tried as atoms come loose. They're also tried every 70 steps while a bond is broken. From 32 fs on, up to 32 more trials come every four steps while a recoil of B, C, N, O, S, Se, Mo or W that has been torn from its bonds has no moment, or has come back with a high spin (when a lower one is tried), and up to 20 of them every ten steps while a bond is broken and there's no spin. A torn recoil counts as loose. If a trial's state is lower, and the atom or group that gains the moment is loose, that gets the difference back as motion, having been pulled back by too high a state. Otherwise the difference is lost. Whatever comes clear of the slab is taken out of the cell, and its energy is corrected for the rest of its way by calculating it and the slab apart. The run ends 60 fs after the last atom had 1 eV or was on its way out, or at a limit of time or steps. It goes on for up to 510 fs after the hardest collision while a halogen, or a projectile heavier than He, is driven in and most of the energy is potential, since it may then rebound. If a bond has changed, or the slab has gained or lost an atom, it's then relaxed with its back held, which is a sudden quench. Any fall to another spin state that VASP made by itself, between trials, counts in the total's error.", "surface": "The sheet has the bulk crystal's lattice, and hangs free. The cell is C₁₅₀, over 391 Å², and 0.0 Å thick.", "known_errors": "This is one trajectory, and no yield or mean. The first collision changes smoothly with the aim and the energy, but what leaves and what damage stays can change wholly with a shift of a few tenths of an Å, as a real surface's vibrations would bring. The surface is undamaged, where one under a plasma is soon disordered. The electrons stay in their ground state, so an ion's neutralisation energy and any heating of the electrons are left out. Along the part of its path that lies no more than 1 Å outside the slab, Lindhard and Scharff's formula puts the projectile's loss to them at 0.2 eV (under 1% of its energy), which is only a rough guide for so slow an atom. The usual cells' sizes and frictions were tested with the learned potential NEP89 and a ZBL repulsion, on 780 impacts of Ar at 25 to 75 eV on 13 surfaces, against cells of about 800 to 1,500 atoms, which for the amorphous ones were wider but no deeper. The projectile's fate was the same in 97%, and the energy that it kept differed by a mean 0.4% of the impact's. Where either cell lost an atom off its top, both lost as many in about 70%. The counts of broken bonds differed by 28% of their mean. The sheet has no substrate, which would stiffen it, and could catch or send back what passes through. This sort of impact hasn't been checked against measurements.", "depths": "Depths count down from the host's top, which is the highest atom of its own elements in the slab at rest, outside any loose molecule, and are negative above that. Bonds are judged by distance.", "first_atoms_near_the_line_of_flight_in_r²SCAN": [{"atom": "C", "depth_Å": 0.0, "off_the_line_by_Å": 0.1, "bonded_to": "3 C", "its_shortest_bond_Å": 1.42}, {"atom": "C", "depth_Å": 0.0, "off_the_line_by_Å": 1.36, "bonded_to": "3 C", "its_shortest_bond_Å": 1.42}, {"atom": "C", "depth_Å": 0.0, "off_the_line_by_Å": 1.39, "bonded_to": "3 C", "its_shortest_bond_Å": 1.42}, {"atom": "C", "depth_Å": 0.0, "off_the_line_by_Å": 1.52, "bonded_to": "3 C", "its_shortest_bond_Å": 1.42}], "outcome_in_r²SCAN": "The Cl is reflected, and keeps 0.91 eV (3.6% of its energy). Nothing else leaves within 344 fs. No bond is left broken or new.", "the_trajectory_in_r²SCAN": {"fs": 344, "steps": 220, "the_projectile's_greatest_depth_Å": -0.46, "its_closest_approaches_Å": {"C": 1.26}, "falls_to_a_lower_electronic_state": ["0.12 eV at 43 fs, of which 0.10 went back into motion"], "what_came_clear": [{"what": "Cl", "through": "the top", "clear_after_fs": 284, "kinetic_energy_far_away_eV": 0.91, "degrees_from_the_normal": 24, "turned_by_degrees": 156, "cost_of_the_rest_of_its_way_when_taken_out_eV": 1.1}], "greatest_kinetic_energy_of_one_of_the_slab's_atoms_eV": {"C": {"in_the_trajectory": 12.76, "from_a_head-on_collision_of_two_free_atoms": 18.9}}, "where_the_energy_is_at_the_end_eV": {"the_motion_of_all_that_left": 0.91, "the_motion_of_all_that_stayed": 10.05, "potential_energy": 8.19, "taken_up_by_friction": 5.74, "lost_in_changes_of_electronic_state": 0.02, "lost_by_the_total's_error": 0.09}, "some_steps": {"columns": ["fs", "the projectile's depth, Å", "its kinetic energy, eV", "its nearest atom, Å", "the slab's kinetic energy, eV", "the potential energy, eV"], "rows": [[0.8, -3.41, 26.11, "C 3.41", 0.0, -1.11], [6.0, -2.78, 26.14, "C 2.78", 0.0, -1.14], [11.3, -2.15, 25.28, "C 2.15", 0.03, -0.33], [16.7, -1.54, 20.88, "C 1.51", 0.43, 3.65], [20.8, -1.17, 7.49, "C 1.26", 5.57, 11.99], [29.7, -0.9, 0.48, "C 2.01", 15.06, 9.43], [71.5, -0.63, 0.09, "C 2.04", 6.36, 18.47], [113.1, -0.57, 0.04, "C 1.77", 5.6, 18.9], [154.3, -0.54, 0.07, "C 1.81", 10.21, 13.62], [195.0, -0.48, 0.01, "C 1.76", 5.62, 17.72], [262.0, -1.23, 2.01, "C 2.57", 10.76, 8.96], [280.6, -1.83, 2.04, "C 3.52", 10.78, 8.41], [321.3, null, null, null, 10.79, 8.18]]}}, "the_hardest_collision": {"about": "The step with the greatest force on the projectile, before anything had left. Its potential energy counts from the slab at rest and the projectile far away, and is a single point in each method on r²SCAN's structures. ", "fs": 20.8, "depth_Å": -1.17, "nearest_atom": "C", "distance_Å": 1.26, "r²SCAN_force_eV_per_Å": 51.2, "the_projectile's_kinetic_energy_eV": 7.49, "potential_energy_eV": {"r²SCAN": 11.99, "r²SCAN+rVV10": 11.85, "PBEsol": 11.06, "RPBE": 12.44}, "the_methods'_spread": "1.38 eV, which is 6% of the impact's energy"}, "starting_structure": {"about": "36 atoms at and beneath the first contact, relaxed in r²SCAN. All places are in Cartesian Å, with x and y from the aim, and z from the host's top. The line of flight crosses x = y = 0 at z = 0.00.", "cell": [[-18.41, -10.629, 0.0], [0.0, -21.258, 0.0], [0.0, 0.0, 14.0]], "atoms": ["C -0.09 -0.03 0.00", "C 1.13 -0.74 0.00", "C -0.09 1.38 0.00", "C -1.32 -0.74 0.00", "C 2.36 -0.03 0.00", "C 1.13 2.09 0.00", "C 1.13 -2.16 0.00", "C -1.32 2.09 0.00", "C -1.32 -2.16 0.00", "C -2.55 -0.03 0.00", "C 2.36 1.38 0.00", "C -0.09 -2.87 0.00", "C -2.55 1.38 0.00", "C 3.59 -0.74 0.00", "C 1.13 3.51 0.00", "C 2.36 -2.87 0.00", "C -1.32 3.51 0.00", "C -2.55 -2.87 0.00", "C -3.78 -0.74 0.00", "C 3.59 2.09 0.00", "C 3.59 -2.16 0.00", "C -0.09 4.22 0.00", "C -0.09 -4.29 0.00", "C -3.78 2.09 0.00", "C -3.78 -2.16 0.00", "C 4.82 -0.03 0.00", "C 2.36 4.22 0.00", "C 2.36 -4.29 0.00", "C -2.55 4.22 0.00", "C -2.55 -4.29 0.00", "C -5.00 -0.03 0.00", "C 4.82 1.38 0.00", "C 3.59 3.51 0.00", "C 1.13 -4.99 0.00", "C -3.78 3.51 0.00", "C -1.32 -4.99 0.00"]}, "run_times": ["r²SCAN relaxation in VASP (150 atoms): 742 s on 32 vCPUs (AMD EPYC).", "single points of a free atom or molecule in VASP, in several spin states (r²SCAN) (1 atoms): 28 s on 16 vCPUs (AMD EPYC).", "a leg of a r²SCAN trajectory in VASP, 14 runs (151 atoms): 5,919 to 11,563 s each on 32 vCPUs (AMD EPYC, Intel Xeon).", "single points in VASP (r²SCAN, r²SCAN+rVV10, PBEsol, RPBE), 2 runs (150 to 151 atoms): 455 to 519 s each on 32 vCPUs (Intel Xeon).", "single points of a free atom or molecule in VASP, in several spin states (r²SCAN, r²SCAN+rVV10, PBEsol, RPBE) (1 atoms): 68 s on 16 vCPUs (AMD EPYC).", "r²SCAN single point in VASP, with Bader's charges by critic2 (150 atoms): 205 s on 32 vCPUs (AMD EPYC)."]}